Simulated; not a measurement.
{"material": "amorphous Hf₆₄Ti₃₆ oxide", "nominal_atomic_percent": {"Hf": 21.33, "O": 66.67, "Ti": 12.0}, "how_its_cells_were_made": "The learned potential PET-MAD-S 1.6 cooled 6 melts of about 100 atoms (starting temperature 4100 to 4300 K) at 90 to 95 K/ps, with its pressure corrected to DFT's, to 45% of their starting temperature, and then to 300 K in a few ps. VASP, in r²SCAN+rVV10 without spin, then relaxed each glass's atoms and volume at 0 K. Springs kept the hot anions from pairing. So fast a quench leaves more disorder than a real glass has, and the composition may really crystallise or unmix.", "cell": "Number 1 of 6. One cell's values scatter about the glass's.", "atoms_in_the_cell": {"Hf": 21, "O": 66, "Ti": 12}, "structure": {"method": "A learned potential's quench, last relaxed in r²SCAN+rVV10 by our DFT code.", "cubic_cell_side_angstrom": 10.548, "positions_angstrom": {"Hf": [[6.96, 9.59, 10.09], [8.55, 6.45, 0.96], [9.57, 3.23, 6.19], [4.2, 2.69, 3.11], [7.36, 4.04, 8.44], [9.1, 3.48, 3.22], [1.62, 7.36, 3.12], [8.27, 7.4, 8.0], [1.56, 4.34, 4.54], [9.68, 2.08, 0.27], [5.89, 6.2, 3.14], [1.12, 1.31, 2.87], [9.11, 0.59, 7.97], [4.39, 2.49, 6.42], [1.61, 1.82, 8.49], [4.24, 10.08, 7.81], [9.05, 6.63, 4.21], [10.24, 5.03, 9.08], [1.31, 8.37, 8.33], [9.86, 9.35, 5.41], [1.55, 4.48, 1.09]], "O": [[2.13, 1.17, 1.11], [3.49, 4.08, 0.82], [4.16, 5.8, 7.22], [3.45, 3.64, 5.08], [1.95, 6.84, 7.09], [10.49, 0.85, 9.43], [10.27, 5.41, 0.48], [7.41, 7.55, 3.04], [2.95, 8.62, 4.36], [3.41, 8.06, 9.11], [6.34, 9.79, 4.75], [8.93, 3.46, 9.61], [3.16, 3.18, 8.01], [3.04, 0.93, 3.77], [0.16, 1.81, 7.12], [10.09, 7.42, 2.26], [1.01, 5.36, 2.88], [8.16, 9.4, 8.39], [5.24, 1.87, 1.6], [0.8, 8.97, 10.33], [7.38, 0.88, 3.28], [6.67, 6.08, 7.56], [1.38, 9.33, 2.22], [6.47, 7.79, 9.3], [5.92, 3.75, 6.87], [2.44, 6.19, 4.69], [2.25, 3.2, 2.87], [0.82, 0.0, 4.63], [1.76, 5.39, 9.27], [5.34, 10.37, 9.37], [0.07, 2.98, 1.84], [2.52, 0.07, 9.06], [6.06, 3.65, 9.89], [8.08, 2.74, 1.61], [6.56, 9.88, 1.51], [5.32, 4.33, 2.7], [2.06, 6.68, 1.08], [4.91, 6.61, 4.93], [4.92, 8.32, 7.03], [7.92, 0.87, 10.31], [8.55, 0.26, 5.97], [8.61, 7.71, 5.99], [0.03, 9.59, 7.32], [6.57, 5.9, 1.13], [8.27, 5.88, 9.51], [1.08, 4.28, 6.7], [3.74, 9.19, 0.87], [4.31, 7.04, 2.27], [5.6, 0.81, 6.79], [0.22, 2.62, 4.37], [8.11, 2.32, 7.5], [8.57, 5.28, 2.65], [0.25, 7.68, 4.64], [4.57, 6.05, 10.07], [5.41, 2.08, 4.62], [2.59, 9.12, 6.72], [3.0, 0.97, 6.63], [10.24, 7.1, 8.48], [0.88, 3.17, 9.9], [9.05, 9.4, 3.52], [8.64, 8.45, 0.45], [10.05, 0.46, 1.7], [9.88, 4.86, 4.8], [7.17, 5.56, 4.82], [9.02, 4.8, 7.35], [8.14, 2.73, 4.83]], "Ti": [[10.19, 9.13, 1.4], [5.86, 5.45, 6.05], [3.64, 7.34, 0.6], [2.28, 10.07, 0.44], [3.31, 7.42, 5.87], [6.86, 0.97, 5.22], [2.47, 5.01, 7.7], [4.96, 7.1, 8.49], [7.26, 9.47, 3.23], [2.53, 10.3, 5.09], [5.24, 4.58, 0.61], [6.9, 1.3, 1.54]]}}, "density": {"method": "The volume that VASP's r²SCAN+rVV10 gave after the learned potential's quench.", "known_error": "It was 4% from the measured density (root mean square) in 45 oxide glasses and dense films.", "g_per_cm3": 7.61}, "thermal_conductivity": {"method": "Calculated by the harmonic theory of Allen and Feldman, in r²SCAN+rVV10 without spin, by our plane-wave PAW DFT code. That relaxed the cell's atoms again at its volume, to 0.003 eV/Å, and found its force constants by perturbation theory, at 500 eV and Γ. They were interpolated to 4×4×4 wavevectors, with the long-ranged forces of the Born charges. A mode's diffusivity sums its couplings to the others by the heat flux, and we gave that sum's delta function a Gaussian's standard deviation of 1.2 meV, which is four spacings of the lower half of the modes. The modes have Bose–Einstein statistics, and the structure is frozen at every temperature. Anharmonicity, the long free paths of sound waves, any electrons' heat and a film's interfaces are left out.", "known_error": "It usually reads low, and it failed its check on films. For about 55 bulk oxide glasses at room temperature, it gave a median 0.8 of the measured value, and 0.65 to 1.1 for eight in ten. About a quarter of those were measured as diffusivities, which we multiplied by our own heat capacities. For 19 oxide and nitride films the median was 0.8 too, but that range was 0.5 to 1.6, and it predicted the changes between one laboratory's films no better than assuming none. In–Zn and In–Ga–Zn oxides read 0.45 to 0.75, and no oxide of Hf or Zr could be checked. Other temperatures are nearly unchecked, and the cold values can be much lower still, as Si₃N₄'s was at 100 K.", "at_300_k_w_per_m_k": 0.86, "along_x_y_and_z_at_300_k_w_per_m_k": [0.839, 0.864, 0.876], "by_temperature_w_per_m_k": {"100 K": 0.383, "150 K": 0.55, "200 K": 0.684, "250 K": 0.785, "300 K": 0.86, "400 K": 0.956, "500 K": 1.01, "600 K": 1.04}}, "dielectric_response": {"method": "Perturbation theory in r²SCAN+rVV10 by our DFT code, on a shifted 2×2×2 mesh, with the ions' part from the harmonic modes at Γ. One soft mode can dominate that part in a cell.", "known_error": "These weren't themselves checked against measurements. In 356 oxide cells both constants were a median 2% above those of a method in VASP, whose static constant erred by about 25% against measured oxides. That one was 1.6 to 1.8 times too high for five of nine films with much La or Zr, and only 0.4 to 0.6 of the four highest measured constants, those of Nb₂O₅, SrTa₂O₆, LaLuO₃ and a bismuth borate.", "electronic_dielectric_constant": 4.74, "static_dielectric_constant": 22.6, "mean_born_charges_e": {"Hf": 5.22, "O": -2.51, "Ti": 4.68}}, "run_times": ["r²SCAN+rVV10 relaxation, perturbation theory with a field and Allen–Feldman sums in our DFT code (99 atoms): 819 s on 16 vCPUs (AMD EPYC)."]}